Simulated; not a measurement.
{"series": "A molecule breaks one of a surface atom's bonds (the etchant: F₂; the proton's relay: none; the surface: Si₀.₅Ge₀.₅(100)-(2×1), with one F on each dimer atom; the site: 2; the atom's end groups: F; the atom's bonds to the solid: 3; the kind of bond: one to the solid)", "what_changes": "the bond", "about": "These values are gathered from the members' own records, and the series may have further members that aren't given here. A pair of members is compared in the methods that have both. The methods disagree on it if two put it in opposite orders, each by more than any stated margin, and it's otherwise too close to tell if one is within that margin. Signs are counted likewise. A percentage is null where the mean size is within the margin. Agreement between methods doesn't show that they're right.", "quantities": [{"quantity": "the reaction energy, in eV", "methods_and_checks": ["Plane-wave PAW DFT on slabs in VASP 6.6.1, with no zero-point terms. A learned potential proposed the structures, r²SCAN+rVV10 converged them, and any other method is a single point on those. Where 17 saddles from the same search were set against experiments, mostly for small molecules on silicon and metals, r²SCAN+rVV10's energy from the gas was off by 0.38 eV on average (70% of their mean size), and too low in 16. Against seven measured activation energies of eliminations from silanes, halodisilanes and germanes in the gas, r²SCAN+rVV10 with zero-point terms was off by 0.18 eV on average (8%), and missed our mark on the changes between like reactions (0.28 eV off, or about 100% of their mean size). On those molecules ωB97M-V (7%) and CCSD(T) (5%) met our marks. The highest step of one atom's removal didn't predict the measured activation energies of eight whole etches of Si and SiO₂, and missed our mark. Three of those, all by halogens or their atoms, had a stage for which no path to a stable product was found, and the other five were off by 0.8 eV on average (about 80%). These checks, and any counts of repeated searches, are from calculations in our DFT code, another code. The quickest 26 of 28 steps that were searched afresh in both codes had the same sort of outcome, though in one a search found only a part of the path. Their r²SCAN+rVV10 barriers and other energies differed by a mean 0.018 eV (under 2%), and by at most 0.05 eV but for two reaction energies (0.13 and 0.28 eV), whose searches probably found different products. The other 2 weren't compared. RPBE has no dispersion term, so can put a state that dispersion binds, as it does a large adsorbed molecule, far too high. The methods' agreement is therefore also counted without it."], "members": [{"member": "to *Ge (a back bond)", "note": "Its own record lists a doubt. A search for the etchant's first reaction there has a record of its own.", "r²SCAN+rVV10": -6.61, "HSE06-D3(BJ)": -6.27, "rev-vdW-DF2": -6.2, "RPBE": -5.53}, {"member": "to *Si (a back bond)", "note": "Its own record lists a doubt. A search for the etchant's first reaction there has a record of its own.", "r²SCAN+rVV10": -7.37, "HSE06-D3(BJ)": -7.05, "rev-vdW-DF2": -6.94, "RPBE": -6.31}], "agreement": {"margin": 0.03, "all methods but RPBE": {"on_each_member's_sign": {"agree": 2, "disagree": 0}, "on_each_pair's_order": {"agree": 1, "disagree": 0}}, "all methods": {"on_each_member's_sign": {"agree": 2, "disagree": 0}, "on_each_pair's_order": {"agree": 1, "disagree": 0}}, "HSE06-D3(BJ) against r²SCAN+rVV10": {"on_each_member's_sign": {"agree": 2, "disagree": 0}, "on_each_pair's_order": {"agree": 1, "disagree": 0}, "mean_difference": 0.33, "mean_absolute_difference_as_percent_of_the_mean_size": 4.7, "mean_absolute_difference_in_changes_between_members_as_percent_of_their_mean_size": 2.6}, "rev-vdW-DF2 against r²SCAN+rVV10": {"on_each_member's_sign": {"agree": 2, "disagree": 0}, "on_each_pair's_order": {"agree": 1, "disagree": 0}, "mean_difference": 0.42, "mean_absolute_difference_as_percent_of_the_mean_size": 6.0, "mean_absolute_difference_in_changes_between_members_as_percent_of_their_mean_size": 2.6}, "RPBE against r²SCAN+rVV10": {"on_each_member's_sign": {"agree": 2, "disagree": 0}, "on_each_pair's_order": {"agree": 1, "disagree": 0}, "mean_difference": 1.07, "mean_absolute_difference_as_percent_of_the_mean_size": 15.3, "mean_absolute_difference_in_changes_between_members_as_percent_of_their_mean_size": 2.6}}}]}